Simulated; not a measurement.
{"formula": "SrRhPdSb2", "space_group": "P4/nmm", "property": "plasma frequency and Fermi velocity", "method": {"name": "r²SCAN", "program": "The DFT code and BoltzTraP2 26.3.1", "known_error": "In our tests on 28 metals, its plasma frequencies missed the measured ones by 13% in the median and were mostly too high, most of all in the magnets Fe and FeSn, at 1.7 and 2.6 times the measured."}, "notes": ["BoltzTraP2 interpolated the bands from 228 irreducible k-points. The sums over the Fermi surface are at 300 K, without spin–orbit coupling. The plasma frequency is Drude's, unscreened. All electrons are taken to have one mean free path λ, which isn't calculated. Correlations that make electrons heavier are left out."], "structure": {"origin_choice": 2, "cell": {"a": 4.678, "c": 10.382}, "sites": [["Sr", "2c", 0.25, 0.25, 0.2467], ["Rh", "2c", 0.25, 0.25, 0.6165], ["Pd", "2a", 0.75, 0.25, 0], ["Sb", "2b", 0.75, 0.25, 0.5], ["Sb", "2c", 0.25, 0.25, 0.8685]], "relaxed_in": "r²SCAN", "starting_structure": "a calculated one from the Open Quantum Materials Database"}, "values": {"plasma_frequency_eV": 4.53, "rms_fermi_velocity_1e5_m_per_s": 6.1, "resistivity_times_mean_free_path_1e-16_ohm_m2": 15.6, "lowest_plasma_frequency_eV": 3.23, "highest_plasma_frequency_eV": 5.05, "resistivity_times_mean_free_path_along_best_axis_1e-16_ohm_m2": 12.5, "resistivity_times_mean_free_path_along_worst_axis_1e-16_ohm_m2": 30.2}, "ground_state": {"method": "r²SCAN", "program": "dft", "energy_above_hull_meV_per_atom": 0, "magnetic_order": "none"}, "notes_on_the_results": {"notes": ["The plasma frequency is 5.05 eV in the ab plane and 3.23 along c, with a root mean square of 4.53. On their own k-mesh, these sums have 0.48 states per eV and atom at the Fermi level.", "The resistivity times λ is 12.5 × 10⁻¹⁶ Ω m² in the ab plane and 30.2 along c, with a harmonic mean of 15.6."]}, "run_times": {"this_property": ["r²SCAN single point with band energies (10 atoms, 196 k-points, bands at 40 k-points): 17 s on 4 vCPUs (AMD EPYC).", "r²SCAN single point with band energies, 4 runs (10 atoms, 196 k-points): from 10 s (bands at 228 k-points) to 25 s (bands at 320 k-points) on 16 vCPUs (AMD EPYC), summing to 70 s.", "BoltzTraP2, band interpolation and Boltzmann transport, 3 runs (10 atoms, 7 bands): from 5 s (40 irreducible k-points) to 8 s (228 irreducible k-points) on 4 vCPUs (AMD EPYC), summing to 20 s.", "Together these used 21 vCPU-minutes."]}}